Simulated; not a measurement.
{"property": "adsorption energy", "adsorbate": "ZrCl4", "adsorbate_name": "zirconium tetrachloride", "adsorbate_formula": "Cl4Zr", "surface": "bare β-Ga₂O₃(010)", "series": ["Adsorption of compounds of Zr on bare β-Ga₂O₃(010), changing the ligands", "Adsorption of the compounds MCl4 on bare β-Ga₂O₃(010), changing the central atom M", "Adsorption of ZrCl4 on bare oxides, changing the oxide", "Adsorption of ZrCl4 on β-Ga₂O₃(010), changing how the surface is ended"], "definition": "The energy of the slab with one adsorbate, less those of the relaxed clean slab and the free adsorbate, so that a negative one means binding. It has no zero-point, thermal or spin–orbit term.", "method": "Plane-wave PAW DFT, with a dipole correction and Gaussian smearing of 0.01 eV, extrapolated to none. r²SCAN+rVV10 relaxed the slabs at a cutoff of 570 eV with the Γ point. rev-vdW-DF2, RPBE-D3, HSE06-D3 and ωB97M-V are self-consistent single points on those structures, at 510 eV (570 for ωB97M-V). D3 is the dftd3 library's, with zero damping for RPBE and Becke–Johnson damping for HSE06. The free adsorbate is in a box, at Γ. The DFT code's cutoffs are the middle of a smooth edge, and its single points have its search for lower electronic states. The slab's runs have no spin, and that with the adsorbate was tested for a magnetic state.", "slab": "The slab was cut from the bulk crystal, with 6 planes, of which the lowest 2 are held. Its back is bare and relaxed. Its cell has 48 Ga and 72 O, and one adsorbate on one side, which is 0.73 per nm².", "search": "The learned potential PET-MAD with D3 and another learned potential proposed poses from 208 starts and 48 further moves. DFT took a few steps in 13 trials, and went on to relax 6. The search was for the whole molecule, and didn't look for its reactions, whose products may lie much lower. Starts were put in contact, so a barrier may lie between the gas and a structure here.", "known_errors": "Against 25 measured energies of small molecules on bare MgO, TiO₂ and ZnO, r²SCAN+rVV10 passed our check. It missed them by 0.12 eV on average (20% of their mean), always binding too strongly, and changes between like cases by 0.08 eV (23%). The other methods' errors in the energies were 9% in rev-vdW-DF2, 17% in RPBE-D3, 24% in HSE06-D3 and 19% in ωB97M-V. None of those adsorbates had Cl or Zr, so this case counts as unchecked. In 76 adsorptions of molecules on silicon and, less often, its oxide and nitride, mostly weak ones, the mean differences from our values corrected to CCSD(T) were 8% (0.05 eV) for r²SCAN+rVV10, 10% for rev-vdW-DF2, 12% for ωB97M-V, 15% for RPBE-D3 and 17% for HSE06-D3. In 70 random cases, two searches that were at least as thorough as this one differed by over 0.05 eV in five (by up to 1.2 eV, or about 50%), and in a sixth only one of them found a minimum with the molecule whole. So a lower structure is missed in a few per cent or more. In 25 cases, 1.3 to 2 times the area moved the energy by 0.02 eV on average (1%), and 0.19 at most. In 27 cases on nine crystalline faces, a slab half as thick again moved it by 0.01 eV on average (1%) and 0.08 at most, but on rutile TiO₂(110) the thickness moved it by up to 0.3 eV (12%).", "notes": ["The energies here count from a higher, metastable form."], "adsorption_energy_eV": {"r²SCAN+rVV10": -3.87, "rev-vdW-DF2": -3.36, "RPBE-D3": -3.05, "HSE06-D3": -4.05, "ωB97M-V": -4.01}, "agreement": "The 5 functionals agree on the sign. They span 1.00 eV, or 26% of r²SCAN+rVV10's value.", "lower_product_from_another_start": {"about": "So in r²SCAN+rVV10 the whole adsorbate is at best metastable. The barrier to this wasn't calculated and may be high, and other products may lie lower.", "binding": "It is split into Cl3Zr (bonded to the surface's Ga and O) and Cl (bonded to the surface's Ga). Within the adsorbate 1 Zr–Cl bond opened. Within the slab 3 Ga–O bonds opened and 3 Ga–O bonds formed.", "energy_from_the_same_zero_eV": {"r²SCAN+rVV10": -4.47, "rev-vdW-DF2": -3.9, "RPBE-D3": -3.57, "HSE06-D3": -4.71, "ωB97M-V": -4.6}}, "in_r²SCAN+rVV10": {"geometry": {"about": "A bond here is a distance within 0.4 Å of the sum of two covalent radii, or 0.3 Å with H.", "binding": "Its Zr is bonded to 2 O of the surface; 1 of its Cl is bonded to 1 Ga of the surface; 1 of its Cl is bonded to 2 Ga of the surface. Within the slab 1 Ga–O bond opened.", "bonds_to_the_surface": {"adsorbate Zr (which had bonds to 4 Cl) to surface O (which had bonds to 2 Ga)": {"ang": [2.08], "bond_index_ICOBI": [0.63]}, "adsorbate Zr (which had bonds to 4 Cl) to surface O (which had bonds to 3 Ga)": {"ang": [2.13], "bond_index_ICOBI": [0.57]}, "adsorbate Cl (which had bonds to 1 Zr) to surface Ga (which had bonds to 3 O)": {"ang": [2.26, 2.44, 2.49], "bond_index_ICOBI": [0.69, 0.44, 0.41]}}, "height_of_its_lowest_Cl_over_the_outermost_O_ang": 1.48, "its_most_changed_bonds_free_and_adsorbed_ang": {"Zr–Cl": [[2.323, 2.719], [2.323, 2.661], [2.324, 2.376], [2.323, 2.326]]}, "largest_move_in_the_slab_but_for_H_ang": {"O": 0.59}, "shortest_distance_to_its_periodic_images_ang": 7.53}, "parts_of_the_energy_eV": {"straining_the_slab": 1.82, "straining_the_adsorbate": 2.76, "joining_the_two_in_those_shapes": -8.45}, "rVV10's_term_within_the_whole_eV": -0.55, "bader_charges_e": {"net_on_the_adsorbate's_atoms": 0.1, "at_its_closest_bonds_before_and_after": {"surface O (which had bonds to 2 Ga)": [-1.24, -1.32], "adsorbate Zr (which had bonds to 4 Cl)": [2.35, 2.49], "surface O (which had bonds to 3 Ga)": [-1.25, -1.31], "adsorbate Cl (which had bonds to 1 Zr)": [-0.59, -0.6]}}, "dipole_of_the_free_adsorbate_debye": 0.01, "shift_of_the_vacuum_level_on_adsorption_eV": 0.4, "vibrations": {"about": "Harmonic and unscaled. The slab is fixed but for atoms bonded to the adsorbate (unless 6.5 or more times as heavy as their partner), so some modes are partly the slab's. The zero-point change is with all of it fixed. The adsorbed list has only modes with over 12% of their kinetic energy on the adsorbate, so it may lack the Zr–O stretching against the surface, in which mostly the slab's lighter atom moves. Modes against the surface are rough, and those under 100 cm⁻¹ aren't listed.", "free_per_cm": [425, 423, 422, 373, 105, 104, 104], "adsorbed_per_cm": [410, 383, 352, 348, 302, 261, 259, 239, 233, 180, 167, 166, 155, 144, 137, 116, 112], "change_of_zero_point_energy_on_adsorption_eV": 0.04}, "other_relaxed_structures": [{"binding": "Its Zr is bonded to 2 O of the surface; 3 of its Cl are each bonded to 1 Ga of the surface. Within the slab 1 Ga–O bond opened.", "closest_bonds": ["adsorbate Zr (which had bonds to 4 Cl) to surface O (which had bonds to 2 Ga), 1.99 Å", "adsorbate Zr (which had bonds to 4 Cl) to surface O (which had bonds to 3 Ga), 2.11 Å"], "energy_from_the_same_zero_eV": -3.75}], "structure": {"about": "In Å, from the slab's nearest atom, with z along the outward normal.", "cell_ang": [[11.595, 0.0, 0.0], [-2.913, 11.854, 0.0], [0.0, 0.0, 29.0]], "adsorbate": ["Zr -1.01 -0.18 1.81", "Cl -0.70 -2.45 2.17", "Cl -2.56 1.97 1.56", "Cl 1.28 1.23 2.19", "Cl -1.31 0.33 4.11"], "nearest_atoms_of_the_slab": ["O 0.00 0.00 0.00", "O -2.67 -0.64 0.55", "Ga 1.74 0.72 0.04", "Ga -1.27 3.14 -0.15", "Ga -4.00 0.64 0.02", "O -2.70 4.24 -0.11", "O 0.31 -4.10 0.01", "Ga -2.65 -2.34 -0.26", "O -3.87 1.81 -1.41", "O -2.58 -4.08 0.05", "O 3.21 -0.34 0.00", "O -1.24 1.90 -1.55", "O 0.33 3.79 0.10", "Ga -0.93 0.01 -1.66", "O -5.35 3.85 0.06", "O 1.78 1.85 -1.42", "O -1.23 -1.92 -1.53", "Ga 0.31 -3.05 -1.45", "Ga -4.18 3.78 -1.39"]}}, "orbital_levels_from_the_vacuum_eV": {"about": "A thin slab's edges differ from a thick crystal's, and may be those of either face. An empty level within 1.2 eV of the vacuum is left out.", "r²SCAN+rVV10": {"clean_slab_over_the_whole_zone": {"highest_filled": -6.41, "lowest_empty": -4.49}, "free_adsorbate": {"highest_filled": -8.67, "lowest_empty": -3.37}, "with_the_adsorbate_on_the_mesh": {"highest_filled": -6.79, "lowest_empty": -4.82, "shares_of_those_on_the_adsorbate": [0.0, 0.02]}}, "HSE06": {"clean_slab_over_the_whole_zone": {"highest_filled": -7.19, "lowest_empty": -4.08}, "free_adsorbate": {"highest_filled": -9.3, "lowest_empty": -3.11}, "with_the_adsorbate_on_the_mesh": {"highest_filled": -7.6, "lowest_empty": -4.46, "shares_of_those_on_the_adsorbate": [0.0, 0.02]}}}, "runs_below": "They are those on the slab with its adsorbate, and any that ran out of memory. The references' had like inputs, and are left out with their warnings. The first steps were stopped after six on purpose, which the DFT code can call a failure.", "run_times": ["relaxations with a learned potential, and not DFT (125 atoms): 32 s on one shared H100.", "search for poses with the learned potential PET-MAD-S 1.6.0 and D3 (125 atoms): 1,252 s on 16 vCPUs (AMD EPYC).", "r²SCAN+rVV10 first steps from several poses in the DFT code, 4 runs (125 atoms): 199 to 463 s each on 8 vCPUs (AMD EPYC).", "r²SCAN+rVV10 relaxation, 5 runs (125 atoms): 55 to 189 s each on 8 vCPUs (AMD EPYC).", "r²SCAN+rVV10 forces at displaced structures, for vibrations, in the DFT code (125 atoms): 2,459 s on 8 vCPUs (AMD EPYC).", "r²SCAN+rVV10 single point, 3 runs (125 atoms): 220 to 331 s each on 8 vCPUs (AMD EPYC, Intel Xeon).", "rev-vdW-DF2 and RPBE single points, 2 runs (125 atoms): 52 to 57 s each on 8 vCPUs (AMD EPYC).", "HSE06 single point, 2 runs (125 atoms): 13 to 17 s each on one H200.", "ωB97M-V single point, 2 runs (125 atoms): 22 to 23 s each on one H200."]}